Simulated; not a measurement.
{"formula": "CuCdVO4", "space_group": "Cmcm", "property": "Bader charges", "method": {"name": "r²SCAN, with Bader's analysis of the density", "program": "our DFT code", "known_error": "In our tests on over 100 crystals, our DFT code's and VASP's mean charges of an element differed by 0.01 e in the median, and by about 0.3 e at most, in perchlorates, where our DFT code's match a calculation with all the electrons."}, "notes": ["Sites are numbered by element in the order of the structure's list, and are given only where an element's atoms differ by 0.05 e or more.", "A Bader charge is not an oxidation state: in a salt it's usually smaller, and in an alloy it also counts how the atoms share the space.", "Our own script averages the atoms' charges, and gives any maximum of the density on a bond between two like atoms of a non-metal or metalloid to those atoms.", "The remaining notes are on the crystal's structure and ground state.", "r²SCAN binds monovalent Cu in oxides too weakly against divalent Cu and the metal, by about 0.1 eV for each Cu atom in our test against measurement. So it makes Cu₂O unstable against CuO and Cu, though the real one is stable.", "r²SCAN puts Cu's and Ag's filled d levels too high, so such a compound's gap is typically 0.8 to 1.5 eV too narrow, and can close."], "values": {"mean_charges_e": {"Cu": 0.82, "Cd": 1.4, "V": 2.23, "O": -1.11}, "charges_of_unlike_sites_e": {"O1": -1.08, "O2": -1.14}, "mean_basin_volumes_Å3": {"Cu": 12.8, "Cd": 13.8, "V": 7.5, "O": 13.3}}, "structure": {"cell": {"a": 5.982, "b": 8.996, "c": 6.492}, "sites": [["Cu", "4c", 0, 0.3075, 0.25], ["Cd", "4a", 0, 0, 0], ["V", "4c", 0, 0.6344, 0.25], ["O", "8f", 0, 0.2585, 0.5323], ["O", "8g", 0.2333, 0.5174, 0.25]], "relaxed_in": "r²SCAN", "starting_structure": "a measured one from the Crystallography Open Database"}, "ground_state": {"method": "r²SCAN", "program": "our DFT code", "energy_above_hull_meV_per_atom": 27, "magnetic_order": "none"}, "run_times": {"this_property": ["Our DFT code, r²SCAN single point with Bader charges (14 atoms, 240 k-points): 23 s on 4 vCPUs (AMD EPYC)."]}}